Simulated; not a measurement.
{"material": "amorphous SiO₂/largely crystalline HfO₂ with an oxide layer of 75% Lu and 25% P", "family": "dipole layers between amorphous silica and largely crystalline hafnia", "design": {"dopant": "Lu", "codopant": "P", "share": 25}, "added_cations_1e14_per_cm2": {"Lu": 5.44, "P": 1.81}, "method": "Learned potentials made this structure. NEP89 quenched the two films, and PET-MAD relaxed them, and then, with every mass set to 25 u, melted the middle of the stack at 5000 K, held it at 3200 K for 4.5 ps, cooled it to 1400 K in 9 ps and then to 100 K, and relaxed it. r²SCAN at 500 eV (PAW, Γ point, dipole correction) then relaxed it for up to 12 steps, towards 0.12 eV/Å. Atoms tagged 0 stayed where the potentials put them, and those tagged 2 moved as one body. The undoped stacks' and crystalline oxides' values were calculated beforehand in the DFT code, with the same PAW files. A threshold shift is the vacuum step of a blank, which is the same stack with a layer of HfO₂, less this stack's. In trials with P alone, no chain of bonds joined the silica to the hafnia in 3 of 16 cells. The shift of such a cell is that of two separate faces with the oxide between them, and not of a bonded gate stack.", "check_against_measurements": "This method missed its check: for six elements, differences between mean shifts were 0.32 V off, where 0.25 was allowed and predicting no change gives 0.44. That supports a large change's direction, and not its size. The other quantities are unchecked. No measured shift was compared for Lu. No measured shift was compared for P.", "limits": "There is no silicon channel, gate metal or fixed charge, and the layer was put at the interface by hand. The potentials have no explicit long-range electrostatics. PET-MAD's energies favour large dipoles more than r²SCAN's do, so it probably exaggerates differences between layers. The slab's free faces can set its gap. The melt's height is fixed by an assumed volume for each oxide, which the added thickness mostly repeats.", "note": "This is one small glass. Its step scatters from glass to glass by 0.6 to 1.2 V, depending on the layer, so only the mean of many is a prediction. A state's shares are as the DFT code divides it among the atoms, and another division would give other shares.", "zero_of_the_shifts": "The blank only adds HfO₂ to HfO₂, which should shift nothing, yet its vacuum step lies 0.26 ± 0.05 V from that of the stack with no layer, for an unknown cause. So the zero of these shifts is unsure by about that much, and those from the blank were mostly more negative than the measured ones.", "threshold_shift_of_all_cells_V": {"mean": -0.301, "standard_error": 0.088, "cells": 125, "mean_from_the_stack_with_no_layer": -0.046}, "r2SCAN": {"vacuum_step_hafnia_less_silica_eV": -2.194, "slab_gap_eV": 4.021, "highest_filled_state_shares": {"O": 0.95, "Si": 0.02, "Hf": 0.01, "P": 0.0, "Lu": 0.01}, "lowest_empty_state_shares": {"O": 0.4, "Si": 0.0, "Hf": 0.59, "P": 0.0, "Lu": 0.0}, "threshold_shift_V": 1.167, "largest_force_left_eV_per_angstrom": 0.535, "dopants": {"Lu": {"effective_coordination_number": 4.91, "oxygen_bond_angstrom": 2.204, "share_of_its_oxygens_on_Si": 0.54, "share_of_its_oxygens_on_Hf": 0.43}, "P": {"effective_coordination_number": 3.95, "oxygen_bond_angstrom": 1.532, "share_of_its_oxygens_on_Si": 0.12, "share_of_its_oxygens_on_Hf": 0.25}}, "Si_O_Si_bridges": 41, "oxygens_on_one_Si": 15, "O_O_bonds": 0}, "structure_from_the_learned_potentials": {"cell_angstrom": [10.5, 10.5, 29.0], "elements": "O Si O Si O O O O O O Si O Si O O O O Si O Si O O O Si O O Si O O O O Si Si Si O O Si O Si O O O O O O O Si Si Si O Si O Si Si O Si O O O O Si O Si Si O O O O O O Si O O Hf O O O O O O O Hf O O Hf O O Hf Hf Hf Hf O O O O O Hf O O O O O Hf O Hf Hf Hf O Hf O Hf Hf O O O Hf O Hf Hf O O O O Hf O O O O O O Hf O O Hf O O Hf O O Hf Hf O O O O P O O Lu O O O O O O Lu Lu O Lu O Lu O Lu O O P", "tags": "1000110001011011010110111001100111110001110011100010011110000100000001001121121222111222111222112121122121211221121121122122122221122211211222111111111111111111111111", "positions_angstrom": [[1.045, 3.078, 10.228], [8.499, 0.38, 6.261], [6.005, 5.307, 7.853], [9.253, 5.872, 6.796], [6.674, 0.721, 12.434], [7.115, 3.824, 9.586], [2.183, 1.842, 8.041], [8.112, 10.235, 7.704], [0.698, 2.908, 6.121], [6.221, 8.885, 8.947], [9.8, 2.844, 6.968], [1.043, 6.846, 14.607], [0.953, 1.826, 9.202], [5.594, 0.103, 7.234], [0.286, 6.113, 10.329], [9.109, 0.162, 11.351], [1.512, 9.627, 7.71], [5.976, 6.56, 17.021], [10.091, 1.973, 8.304], [9.532, 6.986, 9.63], [9.371, 4.052, 10.875], [7.318, 10.379, 5.249], [6.894, 0.757, 9.776], [3.673, 4.106, 11.184], [7.128, 9.02, 11.322], [7.854, 5.862, 5.963], [1.434, 7.113, 5.946], [9.871, 8.557, 9.898], [4.663, 9.678, 10.955], [1.994, 0.681, 5.681], [9.397, 4.352, 7.334], [5.759, 6.044, 12.044], [10.434, 9.793, 10.842], [0.518, 4.45, 11.083], [5.446, 7.015, 10.726], [2.256, 4.975, 11.084], [5.011, 2.874, 6.046], [5.503, 6.865, 5.745], [4.252, 7.87, 5.753], [4.438, 5.139, 12.21], [6.132, 7.059, 13.211], [0.842, 0.425, 10.068], [9.069, 6.907, 8.059], [4.816, 9.271, 5.037], [8.215, 6.333, 10.302], [2.668, 8.196, 9.674], [7.954, 4.746, 10.651], [2.5, 8.381, 8.102], [2.096, 2.129, 6.437], [8.59, 2.023, 6.238], [5.714, 8.577, 10.438], [5.71, 4.23, 5.465], [5.738, 3.947, 8.729], [9.742, 1.842, 16.241], [6.951, 4.938, 11.908], [7.512, 0.168, 11.174], [0.445, 4.572, 12.758], [1.685, 7.072, 7.566], [0.053, 6.23, 5.828], [9.991, 10.393, 5.955], [1.025, 9.971, 6.18], [3.711, 2.599, 11.754], [6.66, 10.376, 8.416], [6.28, 5.552, 6.252], [3.852, 8.416, 7.22], [5.303, 1.534, 5.164], [3.381, 3.003, 6.012], [5.571, 2.79, 7.59], [1.128, 8.597, 5.352], [0.666, 9.026, 12.075], [5.718, 0.02, 5.611], [2.946, 6.941, 5.261], [1.203, 0.132, 20.258], [8.09, 9.512, 18.494], [6.391, 9.253, 22.143], [4.685, 7.931, 20.221], [0.884, 7.802, 19.571], [6.388, 4.006, 22.144], [9.873, 5.081, 18.357], [8.141, 3.68, 23.955], [8.141, 8.932, 23.956], [4.639, 5.121, 22.438], [6.827, 5.587, 18.043], [6.307, 0.002, 18.385], [9.982, 1.414, 19.752], [9.89, 9.254, 22.139], [1.147, 1.238, 23.903], [8.139, 10.369, 22.43], [1.174, 4.057, 18.304], [2.882, 1.576, 19.824], [0.182, 5.004, 14.697], [9.893, 1.28, 21.948], [4.641, 1.238, 23.902], [2.887, 4.007, 22.145], [6.147, 2.965, 18.143], [9.93, 10.281, 18.41], [4.641, 10.368, 22.43], [4.629, 2.693, 20.088], [1.138, 3.678, 23.963], [9.672, 3.321, 15.514], [8.738, 8.107, 17.029], [6.39, 6.53, 21.953], [2.889, 7.784, 23.534], [1.405, 4.74, 16.28], [2.889, 2.531, 23.53], [4.548, 4.105, 18.497], [9.89, 2.534, 23.531], [4.903, 9.736, 13.881], [1.312, 9.389, 18.373], [1.136, 8.931, 23.957], [1.14, 5.119, 22.437], [9.823, 6.41, 19.849], [2.982, 0.12, 18.339], [2.892, 1.284, 21.942], [8.278, 2.581, 19.657], [2.813, 6.776, 19.862], [4.636, 3.678, 23.958], [6.463, 6.701, 19.881], [4.595, 9.356, 18.8], [9.893, 4.003, 22.144], [8.133, 1.241, 23.9], [2.714, 5.481, 18.367], [1.146, 6.491, 23.906], [1.139, 10.37, 22.429], [8.192, 7.886, 19.665], [2.894, 6.534, 21.95], [2.888, 9.259, 22.148], [9.89, 6.53, 21.953], [8.142, 6.49, 23.908], [1.126, 5.383, 20.314], [6.402, 1.617, 19.757], [6.388, 1.281, 21.944], [4.641, 8.928, 23.956], [6.391, 7.782, 23.535], [10.498, 2.353, 17.731], [8.056, 5.442, 20.38], [9.89, 7.786, 23.532], [4.72, 5.401, 20.109], [4.632, 0.178, 20.324], [6.388, 2.533, 23.528], [8.142, 5.12, 22.435], [4.64, 6.488, 23.912], [4.652, 5.714, 16.769], [8.128, 0.123, 20.25], [3.369, 7.91, 12.935], [3.612, 8.845, 14.116], [10.394, 0.608, 15.453], [3.047, 8.074, 18.27], [2.423, 6.76, 16.366], [1.095, 8.604, 16.595], [6.846, 7.123, 15.732], [8.272, 1.611, 16.894], [1.103, 2.685, 19.948], [8.674, 8.375, 14.567], [4.462, 4.088, 9.72], [4.514, 0.754, 12.246], [2.032, 7.292, 11.387], [3.847, 8.081, 15.412], [0.505, 9.23, 14.636], [5.954, 7.898, 18.002], [8.184, 3.631, 17.775], [9.045, 6.037, 15.534], [6.828, 8.894, 13.482], [2.974, 2.924, 18.179], [2.501, 9.902, 14.18], [8.409, 7.388, 15.733]]}, "structure_after_r2SCAN": {"cell_angstrom": [10.5, 10.5, 29.0], "elements": "O Si O Si O O O O O O Si O Si O O O O Si O Si O O O Si O O Si O O O O Si Si Si O O Si O Si O O O O O O O Si Si Si O Si O Si Si O Si O O O O Si O Si Si O O O O O O Si O O Hf O O O O O O O Hf O O Hf O O Hf Hf Hf Hf O O O O O Hf O O O O O Hf O Hf Hf Hf O Hf O Hf Hf O O O Hf O Hf Hf O O O O Hf O O O O O O Hf O O Hf O O Hf O O Hf Hf O O O O P O O Lu O O O O O O Lu Lu O Lu O Lu O Lu O O P", "tags": "1000110001011011010110111001100111110001110011100010011110000100000001001121121222111222111222112121122121211221121121122122122221122211211222111111111111111111111111", "positions_angstrom": [[1.063, 3.093, 10.174], [8.499, 0.38, 6.261], [6.005, 5.307, 7.853], [9.253, 5.872, 6.796], [6.785, 0.77, 12.407], [7.115, 3.817, 9.577], [2.183, 1.842, 8.041], [8.112, 10.235, 7.704], [0.698, 2.908, 6.121], [6.227, 8.884, 8.91], [9.8, 2.844, 6.968], [1.191, 6.837, 14.196], [0.963, 1.833, 9.172], [5.594, 0.103, 7.234], [0.288, 6.126, 10.306], [9.15, 0.191, 11.277], [1.512, 9.627, 7.71], [6.104, 6.851, 16.623], [10.091, 1.973, 8.304], [9.534, 6.994, 9.617], [9.369, 4.067, 10.803], [7.318, 10.379, 5.249], [6.89, 0.803, 9.743], [3.676, 4.17, 11.156], [7.17, 9.058, 11.233], [7.854, 5.862, 5.963], [1.434, 7.113, 5.946], [9.898, 8.56, 9.882], [4.712, 9.758, 10.912], [1.994, 0.681, 5.681], [9.397, 4.352, 7.334], [5.759, 6.098, 11.984], [10.461, 9.822, 10.767], [0.521, 4.454, 10.985], [5.444, 7.051, 10.664], [2.257, 5.011, 11.022], [5.011, 2.874, 6.046], [5.503, 6.865, 5.745], [4.252, 7.87, 5.753], [4.411, 5.231, 12.183], [6.152, 7.124, 13.128], [0.888, 0.437, 10.032], [9.069, 6.907, 8.059], [4.816, 9.271, 5.037], [8.22, 6.358, 10.313], [2.655, 8.208, 9.681], [7.948, 4.761, 10.618], [2.5, 8.381, 8.102], [2.096, 2.129, 6.437], [8.59, 2.023, 6.238], [5.723, 8.616, 10.403], [5.71, 4.23, 5.465], [5.738, 3.947, 8.729], [9.746, 1.95, 16.034], [6.925, 4.957, 11.868], [7.551, 0.214, 11.113], [0.462, 4.469, 12.652], [1.685, 7.072, 7.566], [0.053, 6.23, 5.828], [9.991, 10.393, 5.955], [1.025, 9.971, 6.18], [3.715, 2.685, 11.756], [6.66, 10.376, 8.416], [6.28, 5.552, 6.252], [3.852, 8.416, 7.22], [5.303, 1.534, 5.164], [3.381, 3.003, 6.012], [5.571, 2.79, 7.59], [1.128, 8.597, 5.352], [0.699, 9.111, 12.036], [5.718, 0.02, 5.611], [2.946, 6.941, 5.261], [1.391, 0.427, 19.874], [8.245, 9.992, 17.954], [6.527, 9.578, 21.728], [4.834, 8.251, 19.853], [1.042, 8.085, 19.202], [6.524, 4.332, 21.729], [10.012, 5.404, 17.993], [8.277, 4.005, 23.54], [8.277, 9.257, 23.541], [4.775, 5.446, 22.023], [7.023, 5.932, 17.624], [6.367, 0.316, 18.001], [10.11, 1.675, 19.373], [10.026, 9.58, 21.724], [1.283, 1.563, 23.488], [8.275, 10.694, 22.015], [1.283, 4.313, 18.019], [3.016, 1.825, 19.416], [0.225, 5.108, 14.482], [10.029, 1.605, 21.534], [4.777, 1.563, 23.487], [3.023, 4.333, 21.73], [6.3, 3.281, 17.688], [10.169, 10.489, 18.124], [4.777, 10.693, 22.016], [4.781, 3.0, 19.663], [1.274, 4.003, 23.548], [9.387, 3.436, 15.423], [8.962, 8.363, 16.756], [6.526, 6.856, 21.538], [3.025, 8.109, 23.119], [1.442, 4.823, 15.969], [3.025, 2.856, 23.115], [4.659, 4.369, 18.088], [10.026, 2.859, 23.116], [5.087, 9.86, 13.804], [1.476, 9.608, 17.958], [1.272, 9.256, 23.542], [1.276, 5.444, 22.022], [9.92, 6.796, 19.439], [3.103, 0.381, 17.909], [3.028, 1.61, 21.527], [8.409, 2.909, 19.235], [2.981, 7.03, 19.455], [4.772, 4.003, 23.543], [6.633, 7.073, 19.47], [4.71, 9.64, 18.405], [10.029, 4.328, 21.729], [8.269, 1.566, 23.485], [2.82, 5.724, 17.941], [1.282, 6.816, 23.491], [1.275, 10.696, 22.014], [8.304, 8.242, 19.236], [3.03, 6.859, 21.535], [3.024, 9.584, 21.733], [10.026, 6.855, 21.538], [8.278, 6.815, 23.493], [1.264, 5.674, 19.908], [6.548, 1.936, 19.325], [6.524, 1.606, 21.529], [4.777, 9.253, 23.541], [6.527, 8.107, 23.12], [10.526, 2.568, 17.429], [8.187, 5.771, 19.967], [10.026, 8.111, 23.117], [4.833, 5.715, 19.659], [4.724, 0.489, 19.923], [6.524, 2.858, 23.113], [8.278, 5.445, 22.02], [4.776, 6.813, 23.497], [4.813, 5.957, 16.353], [8.253, 0.467, 19.804], [3.469, 8.076, 12.847], [3.748, 9.063, 13.964], [10.507, 0.898, 15.102], [3.181, 8.312, 17.901], [2.519, 6.904, 15.992], [1.232, 8.8, 16.163], [7.056, 7.496, 15.409], [8.421, 1.287, 16.738], [1.229, 2.959, 19.602], [8.957, 8.554, 14.275], [4.464, 4.128, 9.708], [4.594, 0.856, 12.211], [2.057, 7.287, 11.413], [3.903, 8.364, 15.293], [0.636, 9.562, 14.252], [6.011, 8.174, 17.588], [8.314, 4.085, 17.412], [9.162, 6.233, 15.332], [6.947, 8.945, 13.378], [3.078, 3.185, 17.81], [2.707, 10.205, 13.874], [8.638, 7.638, 15.477]]}, "run_times": ["melt and quench of 2 cells with the learned potential PET-MAD, 64 runs (166 atoms): 4,031 to 7,036 s each on 4 vCPUs (AMD EPYC).", "r²SCAN relaxation, 126 runs (166 atoms): 109 to 1,159 s each on 16 vCPUs (AMD EPYC, Intel Xeon).", "HSE06 single point, 4 runs (166 atoms): 487 to 1,197 s each on 16 vCPUs (AMD EPYC, Intel Xeon)."]}